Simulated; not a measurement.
{"formula": "CeOs4P12", "space_group": "Im-3", "property": "a calculation that gave no result", "of": {"calculation": "a fit to the energies of spin orders", "settings": {"transition": "Néel"}}, "method": {"name": "a fit to the energies of spin orders, for the crystal as relaxed in r²SCAN", "program": "The DFT code for the ground state"}, "notes": ["The remaining notes are on the crystal's structure and ground state.", "r²SCAN leaves the 4f electron of trivalent Ce at the Fermi level, which can make an insulator a metal. A partly filled 4f shell has several states in r²SCAN, and a calculation can end in one that is up to 0.1 eV per atom above the lowest.", "In our tests on intermetallic compounds and pnictides of trivalent Ce, HSE06 closed so narrow a gap in about half, and widened it in most others. So the gap in r²SCAN can be too wide as well as too narrow, and the crystal may be a metal.", "r²SCAN can choose the wrong magnetic order, or give one to a crystal that really has none."], "caution": "The crystal's structure or ground state is in some doubt; see the notes after the results.", "structure": {"cell": {"a": 8.09}, "sites": [["Ce", "2a", 0, 0, 0], ["Os", "8c", 0.25, 0.25, 0.25], ["P", "24g", 0, 0.1432, 0.3557]], "relaxed_in": "r²SCAN", "starting_structure": "a calculated one from the Materials Project"}, "ground_state": {"method": "r²SCAN", "program": "dft", "energy_above_hull_meV_per_atom": 0, "magnetic_order": "antiferromagnetic"}, "notes_on_the_results": {"notes": ["The calculation in r²SCAN gave no ordering temperature. The couplings were to be fitted to the energies of collinear orders. 4 runs were made, in cells of up to 34 atoms, of which 2 are left out, for moments that changed their sizes or directions. The k-meshes have 32 points. That leaves too few to fix the couplings, so there are no values. Spins that turn over or change size with their order don't follow a Heisenberg model.", "The remaining notes are on the crystal's structure and ground state.", "The ground state's band edges weren't searched for again with spin–orbit coupling, so its gap with that may be too wide."]}, "run_times": {"this_calculation": ["r²SCAN single point, 3 runs (34 atoms, 32 k-points, spin-polarised): 65 s to 5.9 min each on 4 vCPUs (AMD EPYC), summing to 8.6 min.", "r²SCAN single point, 3 runs (34 atoms, 32 k-points, spin-polarised): 50 to 70 s each on 16 vCPUs (AMD EPYC), summing to 3.1 min.", "Together these used 84 vCPU-minutes."]}}